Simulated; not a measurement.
{"formula": "Ni2(O3)(SO4)", "space_group": "Pmn2_1", "property": "Bader charges", "method": {"name": "r²SCAN+U (U = 2.4 eV on Ni), with Bader's analysis of the density", "program": "our DFT code", "known_error": "In our tests on over 100 crystals, our DFT code's and VASP's mean charges of an element differed by 0.01 e in the median, and by about 0.3 e at most, in perchlorates, where our DFT code's match a calculation with all the electrons."}, "notes": ["Sites are numbered by element in the order of the structure's list, and are given only where an element's atoms differ by 0.05 e or more.", "A Bader charge is not an oxidation state: in a salt it's usually smaller, and in an alloy it also counts how the atoms share the space.", "Our own script averages the atoms' charges, and gives any maximum of the density on a bond between two like atoms of a non-metal or metalloid to those atoms.", "The remaining notes are on the crystal's structure and ground state.", "In our tests on oxides of divalent Mn or Ni, the gap in r²SCAN with a U was mostly too narrow, by up to 1.8 eV.", "r²SCAN+U can choose the wrong magnetic order, or give one to a crystal that really has none."], "values": {"mean_charges_e": {"Ni": 1.4, "S": 4.08, "O": -0.98}, "charges_of_unlike_sites_e": {"O1": -0.14, "O2": -1.36, "O3": -1.39, "O4": -1.38, "O5": -0.62}, "mean_basin_volumes_Å3": {"Ni": 9.7, "S": 3.3, "O": 11.5}}, "structure": {"cell": {"a": 8.008, "b": 6.266, "c": 4.122}, "sites": [["Ni", "4b", 0.1944, 0.1721, 0], ["S", "2a", 0, 0.5928, 0.1722], ["O", "2a", 0, 0.0022, 0.4001], ["O", "2a", 0, 0.3707, 1.0143], ["O", "2a", 0, 0.7576, 0.9254], ["O", "4b", 0.1526, 0.596, 0.3716], ["O", "4b", 0.1546, 0.1009, 0.5102]], "relaxed_in": "r²SCAN+U (U = 2.4 eV on Ni)", "starting_structure": "a calculated one from the Open Quantum Materials Database"}, "ground_state": {"method": "r²SCAN+U", "program": "our DFT code", "energy_above_hull_meV_per_atom": 243, "magnetic_order": "antiferromagnetic"}, "run_times": {"this_property": ["Our DFT code, r²SCAN+U single point with Bader charges (40 atoms, 90 k-points, spin-polarised): 91 s on 16 vCPUs (AMD EPYC)."]}}